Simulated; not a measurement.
{"formula": "CaAlO(BO3)", "space_group": "Ccc2", "property": "point defect", "of": {"defect": "La on Ca's site"}, "method": {"name": "HSE06 supercell at one k-point, with the atoms held where r²SCAN left them after a search in PBEsol, and corrected for its size", "program": "VASP 6.6.1, with our DFT code for the band gap and the permittivities, and pydefect 0.10.1 for the correction", "known_error": "Twenty donors' levels were 0.13 eV from measured ones on average, but the eight deeper than 0.1 eV were 0.3 off and the worst 1.2."}, "notes": ["Charges from +1 to −1 were calculated, in a supercell of 84 atoms whose images lie 10.1 Å apart. There, at one mean-value k-point, away from Γ, VASP relaxed eleven defect structures with PBEsol, and then, with r²SCAN, the best at each charge that the defect held. A relaxation stops, often at its first step in the second functional, once it is predicted to gain under 4 meV more in the first or 8 meV in the second, and that gain is counted. One that runs out of steps may have up to 50 meV left. The size correction (after Kumagai and Oba) uses a static permittivity of 5.4 to 8.5 by axis.", "Only the nearest neighbours are listed, so longer bonds may be left out.", "The remaining notes are on the crystal's structure and ground state.", "The gap in r²SCAN is typically 20 to 30% too narrow, by our tests."], "caution": "Some of these results are doubtful; see the notes after them.", "structure": {"cell": {"a": 8.259, "b": 15.232, "c": 5.751}, "sites": [["Ca", "8d", 0.1426, 0.093, 0], ["Al", "8d", 0.0136, 0.294, 0.2713], ["B", "8d", 0.2368, 0.39, 0.5342], ["O", "8d", 0.0316, 0.2332, 0.018], ["O", "8d", 0.131, 0.0579, 0.5632], ["O", "8d", 0.1511, 0.3671, 0.7316], ["O", "8d", 0.1881, 0.3611, 0.3169]], "relaxed_in": "r²SCAN", "starting_structure": "a measured one from the Crystallography Open Database"}, "values": {"host_band_gap_eV": 6.59, "stable_charges": null, "transition_levels": [{"charges": "+1/0", "above_valence_band_eV": null, "below_conduction_band_eV": null}]}, "ground_state": {"method": "r²SCAN", "program": "our DFT code", "energy_above_hull_meV_per_atom": 10, "magnetic_order": "none"}, "notes_on_the_results": {"notes": ["VASP then ran HSE06 on two of the defect's structures and on the perfect cell, with the atoms held. Those are the states that were stable in r²SCAN or might become so, with any other spin that lay lowest in PBEsol but that neither of the two could hold, and the hybrid hasn't tested any other charge. The valence-band top is the perfect cell's highest level, moved by r²SCAN's step from its k-point to the true top, and the gap of 6.6 eV is HSE06's by our DFT code.", "The study in r²SCAN has these doubts. At a charge of 0 the electron settles on La, whose empty 4f levels r²SCAN puts too low, so that charge's energy and levels aren't settled. The hybrid ran only on its structures, so a level beside a charge of 0 isn't settled here either.", "As the Fermi level rises through the gap, the defect's charge seems to go from +1 to 0. (+1/0) isn't settled: at a charge of 0, the study in r²SCAN, with self-interaction taken out, traps its electron, and the hybrid binds it less than that study does, and by under 0.6 eV if at all, on a structure from that study. It isn't known whether the defect can turn negative.", "Counting from the valence-band top, the study from r²SCAN's energies, in the same gap, has (+1/0) at 5.06 eV. That study's energy at a charge of 0 isn't plain r²SCAN's, whose self-interaction tends to spread a carrier. The trapped electron's energy is taken from its orbital, as calculated in the same structure without that carrier. Not all of that study's levels are settled.", "At a charge of +1, it has 7 O at 2.38 to 2.81 Å, where Ca had 6 O at 2.33 to 2.57 Å.", "With self-interaction taken out, the study in r²SCAN traps an electron 1.52 eV from the conduction-band bottom, at a charge of 0. Methods can differ by half an eV or more on such a carrier, even on one structure.", "Where La has a partly filled d or f shell, its levels are less sure, since its structures and spins come from semilocal functionals, and a hybrid too can misplace such a shell. At a charge of −1 the extra electrons spread widely from each of the search's usual starting structures that settled in PBEsol, whose conduction band lies too low. So four distorted starting structures were relaxed again at a k-point where that band lies 0.91 eV higher. The lowest structure that kept those electrons localised was relaxed in r²SCAN at the usual k-point, and kept them there too.", "These further numbers aren't settled. A state at a charge of 0 isn't counted, since a carrier is bound less than in r²SCAN with its self-interaction taken out. If it is counted, then by HSE06's own states, at +1 and 0, (+1/0) lies 0.17 eV inside the conduction band.", "No starting structure put a second electron into the first one's distortion, so a state with two may lie lower than any here, which would deepen its level or add one.", "HSE06 often makes so wide a gap too narrow, by a few tenths of an eV or, in the widest, by over 2 eV, so levels may lie further from one edge or both than is given, and one just inside the true gap may be missed."]}, "run_times": {"this_property": ["Our DFT code, r²SCAN single point (28 atoms, 24 k-points): 9 s on 4 vCPUs (AMD EPYC).", "Our DFT code, HSE06 single point (28 atoms, 24 k-points): 47 s on 16 vCPUs (AMD EPYC).", "Our DFT code, r²SCAN single point with band energies (28 atoms, 48 k-points, bands at 4 k-points): 24 s on 4 vCPUs (AMD EPYC).", "Our DFT code, r²SCAN DFPT Γ-point phonons, permittivity and Born charges with their ground state (28 atoms, 24 k-points, further k-points of its own for the field's response): 74 s on 16 vCPUs (AMD EPYC).", "pydefect, finite-size charge corrections, 18 runs: 2 to 4 s each on 4 vCPUs (AMD EPYC), summing to 48 s.", "Its runs, timed or not, include those on the perfect crystal, and the semilocal search for the defect's structures."]}}